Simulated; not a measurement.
{"formula": "KV6O11", "space_group": "P2_1", "property": "relaxed structure and formation energy", "method": {"name": "r²SCAN+U (U = 1 eV on V)", "program": "dft", "known_error": "On oxides and halides with a U in our tests, it missed measured formation enthalpies by 0.03 eV per atom and volumes by 1% on average. Its competing phases and elements may have used any of our builds. Put on one zero, their energies agreed within 0.13 meV per atom in nine of ten, but about one magnetic run in fifty ended in another state."}, "notes": ["A learned potential took the relaxation's first steps, and DFT finished it. No distortion of lower symmetry was looked for, except any that an order of spins or orbitals brings, so the crystal may be unstable against one.", "The hull is built from a list of measured and predicted phases of these elements, in the same method. Most of those were relaxed by a learned potential and then loosely by DFT, which in a few left the potential's cell as it was.", "The energies of the metals with a U, and of O₂, F₂ and Cl₂, each have a shift that is fitted to measured formation enthalpies.", "A label such as V1 counts that element's sites, in the structure's order.", "The formation energy is relative to bcc K, V's fitted energy and O₂'s fitted energy.", "In our tests on oxides, the gap in r²SCAN with a U missed measured ones by 0.5 eV on average, and was about as often too wide as too narrow.", "r²SCAN+U can choose the wrong magnetic order, or give one to a crystal that really has none.", "With a U, an order of the d orbitals can distort a crystal far more than it really does."], "caution": "Some of these results are doubtful; see the notes after them.", "structure": {"cell": {"a": 5.724, "b": 13.165, "c": 5.804, "beta": 119.03}, "sites": [["K", "2a", 0.1682, 0, 0.3344], ["V", "2a", 0.0032, 0.2503, 0.4933], ["V", "2a", 0.0072, 0.7521, 0.0138], ["V", "2a", 0.167, 0.5018, 0.3343], ["V", "2a", 0.486, 0.2505, 0.4914], ["V", "2a", 0.4979, 0.6056, 0.9962], ["V", "2a", 0.4981, 0.8977, 0.9989], ["O", "2a", 0.1509, 0.673, 0.8322], ["O", "2a", 0.1619, 0.3259, 0.8343], ["O", "2a", 0.1624, 0.3399, 0.3161], ["O", "2a", 0.1697, 0.6632, 0.3304], ["O", "2a", 0.1997, 0.0003, 0.8559], ["O", "2a", 0.3225, 0.1733, 0.169], ["O", "2a", 0.325, 0.8262, 0.6435], ["O", "2a", 0.3323, 0.8258, 0.1691], ["O", "2a", 0.3338, 0.172, 0.6564], ["O", "2a", 0.3377, 0.4991, 0.6749], ["O", "2a", 0.3439, 0.5001, 0.1431]], "relaxed_in": "r²SCAN+U (U = 1 eV on V)", "before_relaxation": {"source": "a calculated one from the Materials Project", "space_group": "P6_3/mmc", "cell": {"a": 5.887, "c": 13.619}, "sites": [["K", "2c", "1/3", "2/3", 0.25], ["V", "2d", "1/3", "2/3", 0.75], ["V", "4e", 0, 0, 0.149], ["V", "6g", 0.5, 0, 0], ["O", "4f", "1/3", "2/3", 0.583], ["O", "6h", 0.8523, 0.7046, 0.25], ["O", "12k", 0.1737, 0.3474, 0.0741]]}}, "values": {"formation_energy_eV_per_atom": -2.492, "energy_above_hull_meV_per_atom": 10, "band_gap_eV": 0.42, "gap_is_direct": false, "least_direct_gap_eV": 0.5, "density_g_per_cm3": 4.52, "volume_Å3_per_atom": 10.62, "magnetic_order": "ferromagnetic", "kind_of_order_is_decided_in_this_method": true, "net_moment_μB_per_formula_unit": 9.0, "dimensions_of_bonding": 3, "is_polar": true, "nearest_neighbours_Å": {"V–O": 1.73, "K–O": 2.77}, "neighbours": {"K": "12 O at 2.77 to 2.96 Å [KO₁₂ anticuboctahedron]", "V1 and V6": "6 O at 1.92 to 2.13 Å [VO₆ octahedron, uneven bonds, angles 81 to 100°]", "V2 and V4": "6 O at 1.87 to 2.07 Å [VO₆ octahedron, angles 82 to 97°]", "V3": "5 O (3 at 1.73 to 1.84 and 2 at 2.13 Å) [VO₅ trigonal bipyramid]", "V5": "6 O at 1.93 to 2.15 Å [VO₆ octahedron, uneven bonds, angles 79 to 102°]", "O1, O2, O6, O7, O8 and O9": "3 V at 1.87 to 2.03 Å and 1 K at 2.77 to 2.83 Å", "O3 and O4": "4 V at 1.99 to 2.13 Å", "O5 and O11": "3 V at 1.83 to 2.05 Å and 2 K at 2.87 to 2.96 Å", "O10": "3 V (1 at 1.73, 1 at 2.13 and 1 at 2.15 Å) and 2 K at 2.85 and 2.87 Å"}, "shortest_distances_of_other_pairs_Å": {"V–V": 2.74, "K–V": 3.31}, "lowest_mixture_of_other_formulas": [{"formula": "V3O5", "space_group": "P-1", "share_of_atoms": 0.741, "formation_energy_eV_per_atom": -2.519, "structure_is_from": "the Materials Project"}, {"formula": "K3V3O8", "space_group": "P-3m1", "share_of_atoms": 0.259, "formation_energy_eV_per_atom": -2.451, "structure_is_from": "the Materials Project"}], "energy_above_that_mixture_meV_per_atom": 10}, "notes_on_the_results": {"notes": ["The crystal's structure is within 0.1 Å of space group Cmc2_1.", "The crystal's relaxation began in space group P6_3/mmc with 36 atoms in the primitive cell, and didn't keep that symmetry.", "Through their 6 O, V1, V2 and V4 each share edges with 4 V, and corners with 6 V (V–O–V 123 to 130°). Through its 5 O, V3 shares corners with 12 V (V–O–V 123 to 142°). Through their 6 O, V5 and V6 each share a face with 1 V, and corners with 9 V (V–O–V 124 to 142°). That count leaves out K.", "No other structure of this formula was found to lie lower.", "Occupations of the d shells' natural orbitals, out of 1 for each spin, with U = 1 eV on V: V3, majority 0.97, 0.38, 0.34, 0.29, 0.23 and minority 0.27, 0.26, 0.22, 0.15, 0.09; V5, majority 0.93, 0.92, 0.29, 0.24, 0.18 and minority 0.22, 0.19, 0.10, 0.08, 0.07; V6, majority 0.94, 0.90, 0.31, 0.23, 0.18 and minority 0.23, 0.19, 0.11, 0.08, 0.07; V2, majority 0.98, 0.39, 0.35, 0.26, 0.22 and minority 0.30, 0.28, 0.16, 0.14, 0.10. Other sites are left out.", "The electrons with a U may settle in several states, and this is the lowest that a search found in this cell. The orbitals with a U have less symmetry than the starting structure, and the atoms were free to follow.", "The band gap is indirect, from a point near k = (0.29, 0, 0.35) to the zone-boundary point k = (0.5, 0, −0.5). Both edges of the gap belong to the majority spin. The least direct gap within one spin lies at a point near k = (0.33, 0, −0.64). Here k is in the reciprocal axes of the conventional cell."]}, "run_times": {"relaxation_and_ground_state": ["The learned potential PET-OMat, first guess at the structure, which DFT may not use (36 atoms): 19 s on 4 vCPUs (AMD EPYC).", "r²SCAN+U single point (36 atoms, 32 k-points, spin-polarised): 1.7 min on 4 vCPUs (AMD EPYC).", "r²SCAN+U single point (36 atoms, 60 k-points, spin-polarised, light settings): 4.0 min on 16 vCPUs (AMD EPYC).", "r²SCAN+U search for the lowest filling of the orbitals, 2 runs (spin-polarised, light settings): 8.3 min (72 atoms, 4 k-points) and 17 min (36 atoms, 18 k-points) on 16 vCPUs (AMD EPYC).", "r²SCAN+U search for the lowest filling of the orbitals, 2 runs (36 atoms, 10 k-points, spin-polarised, light settings): 93 s to 17 min each on 4 vCPUs (AMD EPYC).", "r²SCAN+U single point, 64 runs: from 18 s (36 atoms, 60 k-points, light settings) to 3.7 min (72 atoms, 64 k-points, spin-polarised) on 16 vCPUs (AMD EPYC), summing to 78 min.", "r²SCAN+U single point, 4 runs (36 atoms, spin-polarised): from 36 s (16 k-points, light settings) to 2.4 min (32 k-points) on 4 vCPUs (AMD EPYC), summing to 6.3 min.", "r²SCAN+U relaxation, 19 runs (spin-polarised): from 69 s (36 atoms, 60 k-points, 2 steps) to 14 min (72 atoms, 36 k-points, 31 steps) on 16 vCPUs (AMD EPYC), summing to 1.8 h.", "r²SCAN+U relaxation, unconverged, 2 runs (36 atoms, 60 k-points, spin-polarised): 11 min (30 steps) and 15 min (31 steps) on 16 vCPUs (AMD EPYC).", "r²SCAN+U single point with band energies, 2 runs (36 atoms, 144 k-points, spin-polarised): 91 s (bands at 16 k-points) and 3.3 min (bands at 125 k-points) on 16 vCPUs (AMD EPYC).", "Together these used 68 vCPU-hours."]}}